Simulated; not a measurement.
{"formula": "Cs2O", "space_group": "R-3m", "property": "point defect", "of": {"defect": "Tm on Cs's site"}, "method": {"name": "r²SCAN+rVV10 supercell at one k-point, searched from several starting structures in PBEsol, relaxed in VASP, given its energies by single points in our DFT code, corrected for its size, and set against HSE06's band edges, with the 4f electrons of Tm held in the core, as many as Tm³⁺ has", "program": "VASP 6.6.1 for the supercells' structures, with our DFT code for their energies, our DFT code for the band edges and the permittivity, and pydefect 0.10.1 for the correction", "known_error": "This sort of defect wasn't checked systematically, but donors' levels deeper than 0.1 eV were 0.4 eV from measured ones on average, and anion vacancies' 0.6 eV; any level at which the 4f shell of Tm gains or loses an electron is missing, and so is any charge that needs one; formation energies were 0.5 eV off for Schottky and Frenkel pairs, nearly all in halides, and a like calculation of neutral oxygen vacancies was 0.8 eV off. All those tests but the oxygen vacancies' had VASP's energies for the supercells, and not our DFT code's. The cells weren't relaxed again in our DFT code, which would usually change the energies only slightly. A capture's relaxation and emission peak are more sensitive to that."}, "notes": ["Charges from +2 to 0 were calculated, in a supercell of 48 atoms whose images lie 11.5 Å apart. There, at one mean-value k-point, away from Γ, VASP relaxed twelve defect structures with PBEsol, and then, with r²SCAN+rVV10, the best at each charge that the defect held. A relaxation stops, often at its first step in the second functional, once it is predicted to gain under 4 meV more in the first or 8 meV in the second, and that gain is counted. One that runs out of steps may have up to 50 meV left. The size correction (after Kumagai and Oba) uses a static permittivity of 5.5 to 13.6 by axis.", "Only the nearest neighbours are listed, so longer bonds may be left out.", "The remaining notes are on the crystal's structure and ground state.", "The gap in r²SCAN+rVV10 is typically 20 to 30% too narrow, by our tests."], "caution": "Some of these results are doubtful; see the notes after them.", "values": {"host_band_gap_eV": 2.26, "stable_charges": [2, 1, 0], "further_charges_may_be_stable": true, "transition_levels": [{"charges": "+2/+1", "above_valence_band_eV": 0.91, "below_conduction_band_eV": 1.35}, {"charges": "+1/0", "above_valence_band_eV": 2.23, "below_conduction_band_eV": 0.04}], "formation_energy_with_fermi_level_at_valence_band_top_eV": {"+2": -1.38, "+1": -0.47, "0": 1.75}, "formation_energy_with_fermi_level_in_mid_gap_eV": 0.66, "growth_for_these_energies": {"favours_the_defect": "most", "chemical_potentials_from_elements_at_0_K_eV": {"Tm": -5.28, "Cs": -0.09}, "in_equilibrium_with": ["solid Cs₁₁O₃ from the Materials Project", "solid Cs₅TmO₄ (structure by analogy)"]}, "unpaired_electrons_outside_4f_shells": {"+2": 0, "+1": 1, "0": 0}, "capture_of_a_carrier": {"charge_before": 2, "captures": "electron", "zero_phonon_line_eV": 1.35, "relaxation_energy_eV": 0.51, "mean_phonon_energy_meV": 38, "huang_rhys_factor": null, "classical_barrier_to_nonradiative_capture_eV": 0.36, "emission_peak_if_radiative_eV": 0.85, "emission_width_at_300_K_eV": 0.41}}, "structure": {"cell": {"a": 4.132, "c": 19.421}, "sites": [["Cs", "6c", 0, 0, 0.2553], ["O", "3a", 0, 0, 0]], "relaxed_in": "r²SCAN+rVV10", "starting_structure": "a measured one from the Crystallography Open Database"}, "ground_state": {"method": "r²SCAN+rVV10", "program": "our DFT code", "energy_above_hull_meV_per_atom": 0, "magnetic_order": "none"}, "notes_on_the_results": {"notes": ["Aligned by the mean electrostatic potential, HSE06's valence-band top lies 0.58 eV below r²SCAN+rVV10's, and its conduction-band bottom 0.12 eV above r²SCAN+rVV10's, whose gap is 1.57 eV with the supercell's settings. Unless it is said below, a deep level stays put while those edges move, so its depth changes by that edge's shift.", "The formation energies and levels are from single points in our DFT code with r²SCAN+rVV10, at the same k-point, on the structures that VASP relaxed: the perfect cell's and the defect's at charges of +2, +1 and 0. The elements' energies are our DFT code's too, as the chemical potentials are. The structures, the spins, the orbitals that decide which states count and the relaxation that follows a capture are VASP's. So are r²SCAN's own gap and band edges above. Our DFT code holds the 4f electrons of Tm in the core too, with an f projector that was set by agreement with VASP.", "At a charge of +2, it has 3 O at 2.02 Å, where Cs had 3 O at 2.83 Å, and lies 0.4 Å off the site. At a charge of +1, with one unpaired electron and 62% of the atoms' spin on one Tm, it has 3 O at 2.06 Å, where Cs had 3 O at 2.83 Å, and lies 0.7 Å off the site. At a charge of 0, it has 3 O at 2.07 Å, where Cs had 3 O at 2.83 Å, and lies 0.7 Å off the site.", "At a charge of +2 the defect can capture an electron from the conduction-band bottom, which frees 1.35 eV. The atoms then move, by 7.1 amu^½ Å in mass-weighted distance, and give 0.51 eV to phonons, so the emission peaks at 0.85 eV. Of that relaxation, 0.27 eV is the correction for the cell's size, mostly for the ions' polarisation beyond it. The motion and its forces are only those within the cell. By the forces that set off that motion, the phonons' mean energy is 38 meV, and so the Huang–Rhys factor is 13. That makes the band 0.33 eV wide at half its height in the cold, and 0.41 eV at 300 K. The two states' parabolas cross 0.36 eV up, which is the classical barrier to capture without light. Any error in HSE06's gap passes into these energies. Stiff modes rule the phonons' mean energy, and far softer ones the atoms' motion, so that Huang–Rhys factor can't be trusted. This isn't the light of a transition within Tm's own d or f shells, which wasn't calculated. In our tests in GaN, this method's emission peaks were 0.15 to 0.9 eV too low.", "The 4f electrons of Tm are held in the core, so any band edge, level or trapping that they would bring is left out. No run was made at a negative charge, since the search stops where PBEsol shows no level of the defect's own for more electrons, so such a state isn't ruled out.", "O₂ is taken as no richer than at 1000 K and 1 bar, and all else is at 0 K. With the Fermi level less than 0.69 eV above the valence-band top its energy is below zero, so it would form until it had pushed the Fermi level back."]}, "run_times": {"this_property": ["Our DFT code, r²SCAN single point, 2 runs (3 atoms): 4 s (108 k-points) and 6 s (500 k-points) on 4 vCPUs (AMD EPYC).", "Our DFT code, r²SCAN single point with band energies, 3 runs (3 atoms, 108 k-points): from 4 s (bands at 11 k-points) to 5 s (bands at 19 k-points) on 4 vCPUs (AMD EPYC), summing to 14 s.", "Our DFT code, HSE06 single point with band energies (3 atoms, 108 k-points, bands at 1 k-point): 6 s on 16 vCPUs (AMD EPYC).", "Our DFT code, r²SCAN single point with band energies (3 atoms, 196 k-points, bands at 4 k-points): 3 s on 4 vCPUs (AMD EPYC 9R45).", "Our DFT code, r²SCAN DFPT Γ-point phonons, permittivity and Born charges with their ground state (3 atoms, 196 k-points, further k-points of its own for the field's response): 29 s on 4 vCPUs (Intel Xeon Platinum 8488C).", "pydefect, finite-size charge corrections, 10 runs: 2 to 3 s each on 4 vCPUs, summing to 22 s.", "Our DFT code, r²SCAN+rVV10 single point, 3 runs (48 atoms, 1 k-point): from 17 s to 41 s (charged cell) on 16 vCPUs (Intel Xeon), summing to 83 s.", "Our DFT code, r²SCAN+rVV10 single point (48 atoms, 1 k-point): 50 s on 4 vCPUs (Intel Xeon).", "Our DFT code, r²SCAN+rVV10 single point with band energies (3 atoms, 196 k-points, bands at 4 k-points): 7 s on 4 vCPUs (Intel Xeon).", "Its runs, timed or not, include those on the perfect crystal, and any on an element, but not those behind its hull of competing phases."]}}